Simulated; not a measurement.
{"formula": "Sr3SiO", "space_group": "Pnma", "property": "Seebeck coefficient against doping and temperature", "of": {"carriers": "holes"}, "method": {"name": "Boltzmann equation at a constant relaxation time, on r²SCAN's bands with spin–orbit coupling and without rVV10", "program": "The DFT code and BoltzTraP2 26.3.1", "known_error": "In our tests on 18 doped crystals with gaps under 1 eV in r²SCAN, it missed 76 measured coefficients by 24 μV/K in the median, and nine in ten by under 100. Our checks add no k-points between the lines that a note describes, so a value can occasionally be off by several times what they show, above all where many bands cross near an edge, as in a supercell."}, "notes": ["The undoped values hang on the gap, and the coefficient above all on the assumption that electrons and holes have the same relaxation time. At 300 K they hold only for a perfect crystal, since a real one's defects can outnumber so few carriers.", "Each mass is that of one parabolic band with as many holes and the same conductivity or Seebeck coefficient. Those are of the holes alone, and count the undoped crystal's own among them.", "The values without an axis are for grains of all orientations side by side.", "While one sign of carrier conducts, the coefficient depends on how the relaxation time changes with energy, and not on its length. The second set of values has scattering in proportion to the density of states, which in doped crystals missed measurements by more, nearly always falling short, and sometimes had the wrong sign.", "The highest power factor is sought among the dopings of 10¹⁷ to 10²¹ per cm³ that give the coefficient the carriers' own sign, and leave the Fermi level within 0.5 eV of the gap.", "Doping only moves the Fermi level in the static crystal's bands, which is crude at 10²¹ per cm³. Phonon drag and polarons are left out, and whether the crystal can be so doped or so heated isn't calculated."], "caution": "Some of these results are doubtful; see the notes after them.", "structure": {"cell": {"a": 7.099, "b": 10.044, "c": 7.103}, "sites": [["Sr", "4c", 0.0069, 0.25, 0.0559], ["Sr", "8d", 0.2235, 0.0289, 0.7233], ["Si", "4c", 0.4811, 0.25, -0.004], ["O", "4a", 0, 0, 0]], "relaxed_in": "r²SCAN+rVV10", "starting_structure": "a measured one from the Crystallography Open Database"}, "values": {"net_doping_per_cm3": [1e+18, 1e+19, 1e+20, 1e+21], "seebeck_coefficient_microvolt_per_K": {"300 K": [438, 251, null, 27], "600 K": [499, 351, 172, 53], "900 K": [null, 358, 225, 79]}, "seebeck_coefficient_with_scattering_by_density_of_states_microvolt_per_K": {"300 K": [335, 164, null, -10], "600 K": [367, 265, null, -11], "900 K": [null, 235, 144, 2]}, "seebeck_coefficient_by_axis_microvolt_per_K": {"a": {"300 K": [null, null, null, null], "600 K": [null, null, null, null], "900 K": [null, null, null, null]}, "b": {"300 K": [null, null, null, null], "600 K": [null, null, null, null], "900 K": [null, null, null, null]}, "c": {"300 K": [null, null, null, null], "600 K": [null, null, null, null], "900 K": [null, null, null, null]}}, "conductivity_over_relaxation_time_1e18_per_ohm_m_s": {"300 K": [null, null, null, null], "600 K": [null, null, null, null], "900 K": [null, null, null, null]}, "conductivity_over_relaxation_time_by_axis_1e18_per_ohm_m_s": {"a": {"300 K": [null, null, null, null], "600 K": [null, null, null, null], "900 K": [null, null, null, null]}, "b": {"300 K": [null, null, null, null], "600 K": [null, null, null, null], "900 K": [null, null, null, null]}, "c": {"300 K": [null, null, null, null], "600 K": [null, null, null, null], "900 K": [null, null, null, null]}}, "undoped_seebeck_coefficient_microvolt_per_K": {"300 K": null, "600 K": null, "900 K": null}, "undoped_seebeck_coefficient_with_scattering_by_density_of_states_microvolt_per_K": {"300 K": null, "600 K": null, "900 K": null}, "undoped_seebeck_coefficient_by_axis_microvolt_per_K": {"a": {"300 K": null, "600 K": null, "900 K": null}, "b": {"300 K": null, "600 K": null, "900 K": null}, "c": {"300 K": null, "600 K": null, "900 K": null}}, "undoped_conductivity_over_relaxation_time_1e18_per_ohm_m_s": {"300 K": null, "600 K": null, "900 K": null}, "undoped_conductivity_over_relaxation_time_by_axis_1e18_per_ohm_m_s": {"a": {"300 K": null, "600 K": null, "900 K": null}, "b": {"300 K": null, "600 K": null, "900 K": null}, "c": {"300 K": null, "600 K": null, "900 K": null}}, "undoped_carriers_of_each_sign_per_cm3": {"300 K": 350000000000000.0, "600 K": 1.9e+17, "900 K": 2.3e+18}, "fermi_level_below_the_valence_band_top_eV": {"300 K": [-0.05, 0.01, 0.12, 0.36], "600 K": [-0.18, -0.06, 0.09, 0.34], "900 K": [-0.26, -0.16, 0.03, 0.3]}, "conductivity_mass_in_electron_masses": {"300 K": [null, null, null, null], "600 K": [null, null, null, null], "900 K": [null, null, null, null]}, "seebeck_mass_in_electron_masses": {"300 K": [0.65, 0.68, null, 0.9], "600 K": [0.76, 0.77, 0.81, 0.9], "900 K": [null, 0.83, 0.86, 0.91]}, "highest_power_factor_over_relaxation_time_1e10_W_per_m_K2_s": {"300 K": null, "600 K": null, "900 K": null}, "doping_at_that_power_factor_per_cm3": {"300 K": null, "600 K": null, "900 K": null}, "seebeck_coefficient_at_that_power_factor_microvolt_per_K": {"300 K": null, "600 K": null, "900 K": null}, "gap_of_these_bands_eV": 0.5}, "ground_state": {"method": "r²SCAN+rVV10", "program": "dft", "energy_above_hull_meV_per_atom": 0, "magnetic_order": "none"}, "notes_on_the_results": {"notes": ["The undoped crystal's own electrons and holes change the coefficient by 10 μV/K or more up to 10¹⁸ per cm³ at 600 K and up to 10¹⁹ at 900 K, and the second set's often at heavier doping and lower temperature too. Those values hang on the gap, and on giving electrons and holes the same relaxation time. r²SCAN usually makes a gap too narrow. HSE06 gives these bands a gap of 0.71 eV.", "The bands have a gap of 0.50 eV, against a gap of 0.50 eV without spin–orbit coupling.", "Within 0.3 eV of their top, the valence bands have maxima at Γ (one valley), at Γ (one valley, 0.02 eV lower) and at Γ (one valley, 0.05 eV lower).", "The sums count the calculated bands' states within 1.2 eV of the band edges, with BoltzTraP2's limit on the Fermi function's argument (fd._FD_XMAX) set to 60. For the second set, our script finds the mean squared velocity at each energy in bins of 0.005 meV, on up to eight randomly shifted k-meshes.", "BoltzTraP2 interpolated the bands from 633 k-points that symmetry leaves distinct, and misses further points near the edges by about 2 meV. The crystal's lattice planes lie up to 10.0 Å apart, so each k-point near a band edge was put on a line of 16 across the zone, at right angles to those planes. As a check, the sums were repeated with lines of half as many, and with a Fourier series that is smoother from one line to the next, each time with other random shifts. That changes the given tables of Seebeck coefficients and conductivities by 5% or less, with a coefficient's size taken as at least 86 μV/K and at most 500. Any that it changes by over 5%, or doesn't give, is null, as is an axis's coefficient wherever its conductivity is. So is any mass or power factor that rests on one, or itself changes by over 10%, or whose best doping isn't settled.", "The remaining notes are on the crystal's structure and ground state.", "In r²SCAN+rVV10, a gap as narrow as this crystal's is often half the real one, or less."]}, "run_times": {"this_property": ["r²SCAN single point, 2 runs (20 atoms): 18 s (24 k-points) and 39 s (72 k-points) on 4 vCPUs.", "r²SCAN single point with band energies (20 atoms, 54 k-points, bands at 74 k-points): 26 s on 16 vCPUs (AMD EPYC).", "r²SCAN single point with band energies (20 atoms, 54 k-points, bands at 5 k-points): 11 s on 4 vCPUs (AMD EPYC).", "r²SCAN+SOC single point with band energies, 7 runs (20 atoms, 36 k-points): from 2.1 min (bands at 24 k-points) to 35 min (bands at 158 k-points) on 16 vCPUs, summing to 85 min.", "BoltzTraP2, band interpolation and Boltzmann transport, 3 runs (20 atoms, 17 bands): from 22 s to 28 s (both of those: 633 irreducible k-points) on 4 vCPUs (AMD EPYC), summing to 76 s.", "BoltzTraP2, band interpolation and search for valleys (20 atoms, 17 bands, 164 irreducible k-points): 4 s on 4 vCPUs (AMD EPYC).", "Together these used 23 vCPU-hours."]}}